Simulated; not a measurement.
{"formula": "LiFeGeO4", "space_group": "Imma", "property": "relaxed structure and formation energy", "method": {"name": "r²SCAN+U (U = 2.5 eV on Fe)", "program": "dft", "known_error": "On oxides and halides with a U in our tests, it missed measured formation enthalpies by 0.03 eV per atom and volumes by 1% on average. Its competing phases and elements may have used any of our builds. Put on one zero, their energies agreed within 0.13 meV per atom in nine of ten, but about one magnetic run in fifty ended in another state."}, "notes": ["A learned potential took the relaxation's first steps, and DFT finished it. No distortion of lower symmetry was looked for, except any that an order of spins or orbitals brings, so the crystal may be unstable against one.", "The hull is built from a list of measured and predicted phases of these elements, in the same method. Most of those were relaxed by a learned potential and then loosely by DFT, which in a few left the potential's cell as it was.", "The energies of the metals with a U, and of O₂, F₂ and Cl₂, each have a shift that is fitted to measured formation enthalpies.", "A label such as O1 counts that element's sites, in the structure's order.", "The formation energy is relative to bcc Li, Fe's fitted energy, diamond Ge and O₂'s fitted energy.", "Our list of phases has no other structure of this formula, so none was compared.", "Its gap is called direct or indirect in the zone of the magnetic cell, which is twice as large as the crystal's primitive cell and folds its bands.", "In our tests on oxides, the gap in r²SCAN with a U missed measured ones by 0.5 eV on average, and was about as often too wide as too narrow.", "r²SCAN+U can choose the wrong magnetic order, or give one to a crystal that really has none."], "structure": {"cell": {"a": 5.763, "b": 5.929, "c": 8.34}, "sites": [["Li", "4e", 0, 0.25, 0.6163], ["Fe", "4a", 0, 0, 0], ["Ge", "4c", 0.25, 0.25, 0.25], ["O", "8h", 0, 0.0328, 0.2452], ["O", "8i", 0.2348, 0.25, 0.0243]], "relaxed_in": "r²SCAN+U (U = 2.5 eV on Fe)", "before_relaxation": {"source": "a calculated one, made by putting other elements into a structure from the Materials Project or the Crystallography Open Database and relaxing it with the learned potential PET-OMat", "space_group": "Imma", "cell": {"a": 5.833, "b": 5.998, "c": 8.44}, "sites": [["Li", "4e", 0, 0.25, 0.6152], ["Fe", "4a", 0, 0, 0], ["Ge", "4c", 0.25, 0.25, 0.25], ["O", "8h", 0, 0.0314, 0.2451], ["O", "8i", 0.2333, 0.25, 0.0239]]}}, "values": {"formation_energy_eV_per_atom": -1.945, "energy_above_hull_meV_per_atom": 20, "band_gap_eV": 1.94, "gap_is_direct": false, "least_direct_gap_eV": 1.95, "density_g_per_cm3": 4.65, "volume_Å3_per_atom": 10.18, "magnetic_order": "antiferromagnetic", "kind_of_order_is_decided_in_this_method": true, "net_moment_μB_per_formula_unit": 0.0, "dimensions_of_bonding": 3, "is_polar": false, "nearest_neighbours_Å": {"Ge–O": 1.88, "Li–O": 1.93, "Fe–O": 2.02}, "neighbours": {"Li": "4 O (2 at 1.93 and 2 at 2.04 Å) [LiO₄ tetrahedron]", "Fe": "6 O (4 at 2.02 and 2 at 2.05 Å) [FeO₆ octahedron, angles 80 to 100°]", "Ge": "6 O (2 at 1.88 and 4 at 1.93 Å) [GeO₆ octahedron, angles 84 to 96°]", "O1": "2 Ge at 1.93 Å, 1 Li at 2.04 Å and 1 Fe at 2.05 Å", "O2": "1 Ge at 1.88 Å, 1 Li at 1.93 Å and 2 Fe at 2.02 Å"}, "shortest_distances_of_other_pairs_Å": {"Ge–Ge": 2.88, "Fe–Ge": 2.94, "Fe–Fe": 2.96, "Li–Ge": 3.38, "Li–Fe": 3.38, "Li–Li": 3.54}, "lowest_mixture_of_other_formulas": [{"formula": "Li4Ge5O12", "space_group": "P-1", "share_of_atoms": 0.6, "formation_energy_eV_per_atom": -2.081, "structure_is_from": "the Materials Project"}, {"formula": "LiFe5O8", "space_group": "P4_332", "share_of_atoms": 0.4, "formation_energy_eV_per_atom": -1.789, "structure_is_from": "the Materials Project"}], "energy_above_that_mixture_meV_per_atom": 20}, "notes_on_the_results": {"notes": ["Through its 4 O, Li shares corners with 6 Fe and 6 Ge. Through its 6 O, Fe shares edges with 2 Fe and 4 Ge, and corners with 6 Li. Through its 6 O, Ge shares edges with 4 Fe and 2 Ge, and corners with 6 Li.", "Occupations of the d shells' natural orbitals, out of 1 for each spin, with U = 2.5 eV on Fe: Fe, majority 1.00 × 3, 0.99 × 2 and minority 0.30, 0.28, 0.09, 0.06, 0.05."]}, "run_times": {"relaxation_and_ground_state": ["The learned potential PET-OMat, first guess at the structure, which DFT may not use (14 atoms): 8 s on 4 vCPUs (AMD EPYC).", "r²SCAN+U single point, 14 runs: from 4 s (14 atoms, 48 k-points, light settings) to 1.7 min (28 atoms, 150 k-points, spin-polarised) on 4 vCPUs, summing to 4.4 min.", "r²SCAN+U single point (14 atoms, 300 k-points, spin-polarised): 6 s on 16 vCPUs (Intel Xeon 6975P-C).", "r²SCAN+U relaxation, 2 runs (14 atoms, 4×4×4 k-mesh, spin-polarised): 25 s (6 steps) and 37 s (7 steps) on 4 vCPUs (Intel Xeon).", "r²SCAN+U search for the lowest filling of the orbitals (14 atoms, 16 k-points, spin-polarised, light settings): 77 s on 4 vCPUs (AMD EPYC 9R45).", "r²SCAN+U single point with band energies, 2 runs (28 atoms, 150 k-points, spin-polarised): 48 s (bands at 8 k-points) and 96 s (bands at 73 k-points) on 4 vCPUs (Intel Xeon 6975P-C).", "Together these used 39 vCPU-minutes."]}}